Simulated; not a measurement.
{"material": "amorphous SiO₂/largely crystalline HfO₂ with an oxide layer of 75% Ac and 25% Lu", "family": "dipole layers between amorphous silica and largely crystalline hafnia", "design": {"dopant": "Ac", "codopant": "Lu", "share": 25}, "added_cations_1e14_per_cm2": {"Ac": 5.44, "Lu": 1.81}, "method": "Learned potentials made this structure. NEP89 quenched the two films, and PET-MAD relaxed them, and then, with every mass set to 25 u, melted the middle of the stack at 5000 K, held it at 3200 K for 4.5 ps, cooled it to 1400 K in 9 ps and then to 100 K, and relaxed it. r²SCAN at 500 eV (PAW, Γ point, dipole correction) then relaxed it for up to 12 steps, towards 0.12 eV/Å. Atoms tagged 0 stayed where the potentials put them, and those tagged 2 moved as one body. The undoped stacks' and crystalline oxides' values were calculated beforehand in the DFT code, with the same PAW files. A threshold shift is the vacuum step of a blank, which is the same stack with a layer of HfO₂, less this stack's.", "check_against_measurements": "This method missed its check: for six elements, differences between mean shifts were 0.32 V off, where 0.25 was allowed and predicting no change gives 0.44. That supports a large change's direction, and not its size. The other quantities are unchecked. No measured shift was compared for Ac. No measured shift was compared for Lu.", "limits": "There is no silicon channel, gate metal or fixed charge, and the layer was put at the interface by hand. The potentials have no explicit long-range electrostatics. PET-MAD's energies favour large dipoles more than r²SCAN's do, so it probably exaggerates differences between layers. The slab's free faces can set its gap. The melt's height is fixed by an assumed volume for each oxide, which the added thickness mostly repeats.", "note": "This is one small glass. Its step scatters from glass to glass by 0.6 to 1.2 V, depending on the layer, so only the mean of many is a prediction. A state's shares are as the DFT code divides it among the atoms, and another division would give other shares.", "zero_of_the_shifts": "The blank only adds HfO₂ to HfO₂, which should shift nothing, yet its vacuum step lies 0.26 ± 0.05 V from that of the stack with no layer, for an unknown cause. So the zero of these shifts is unsure by about that much, and those from the blank were mostly more negative than the measured ones.", "threshold_shift_of_all_cells_V": {"mean": -0.499, "standard_error": 0.071, "cells": 128, "mean_from_the_stack_with_no_layer": -0.234}, "r2SCAN": {"vacuum_step_hafnia_less_silica_eV": -0.551, "slab_gap_eV": 3.907, "highest_filled_state_shares": {"Si": 0.0, "O": 0.95, "Hf": 0.05, "Ac": 0.0, "Lu": 0.0}, "lowest_empty_state_shares": {"Si": 0.01, "O": 0.49, "Hf": 0.45, "Ac": 0.04, "Lu": 0.01}, "threshold_shift_V": -0.3, "largest_force_left_eV_per_angstrom": 0.254, "dopants": {"Ac": {"effective_coordination_number": 5.76, "oxygen_bond_angstrom": 2.549, "share_of_its_oxygens_on_Si": 0.36, "share_of_its_oxygens_on_Hf": 0.73}, "Lu": {"effective_coordination_number": 4.88, "oxygen_bond_angstrom": 2.171, "share_of_its_oxygens_on_Si": 0.4, "share_of_its_oxygens_on_Hf": 0.8}}, "Si_O_Si_bridges": 39, "oxygens_on_one_Si": 18, "O_O_bonds": 0}, "structure_from_the_learned_potentials": {"cell_angstrom": [10.5, 10.5, 30.0], "elements": "Si O Si O O O O O O Si O O O O Si Si O Si O Si O O O O Si O Si Si O O Si O O Si Si Si O O O Si O Si O O O Si Si Si Si O O O O O O O O O O O Si Si O O Si O O Si O O O O O O O Hf Hf O O Hf O O O Hf O O Hf O Hf O O Hf O Hf O O Hf Hf O O Hf O O Hf O O O O Hf Hf Hf O O O O O Hf O Hf O O O O O O O O Hf Hf O O O Hf Hf Hf O O O O O O Hf Hf O O O O O O O O O Ac Lu Ac Ac Ac Ac Lu O O Ac O O", "tags": "00010100001101010001111001111001111101100101001000011001000111011110001111212111112121212121211111221211212122221112212222211211122122121222122211111111111111111111", "positions_angstrom": [[9.522, 5.212, 6.591], [1.116, 10.161, 7.801], [8.882, 2.516, 6.584], [8.777, 1.454, 10.556], [2.77, 6.05, 5.758], [6.142, 0.746, 13.228], [8.828, 3.955, 5.807], [6.67, 3.954, 9.157], [2.35, 8.626, 5.876], [1.227, 9.735, 6.212], [4.507, 6.198, 15.497], [7.889, 2.681, 17.152], [7.623, 1.512, 6.317], [4.355, 8.433, 10.089], [9.323, 7.994, 6.531], [3.36, 4.483, 9.363], [2.025, 3.406, 5.496], [4.542, 7.228, 9.042], [2.175, 1.933, 7.547], [1.486, 4.204, 12.009], [9.264, 4.033, 10.214], [0.621, 1.781, 9.593], [2.067, 3.521, 13.34], [5.944, 7.46, 8.223], [6.15, 8.318, 6.843], [0.951, 5.695, 12.474], [6.882, 7.222, 13.85], [8.309, 10.463, 9.997], [2.916, 0.32, 9.526], [8.635, 5.38, 7.958], [1.447, 2.0, 6.089], [3.503, 10.161, 14.292], [5.971, 2.126, 11.067], [2.176, 0.242, 14.937], [6.428, 3.494, 17.04], [9.97, 2.531, 10.466], [1.71, 0.561, 5.369], [4.198, 3.142, 9.576], [1.669, 9.912, 16.263], [3.375, 7.465, 6.327], [9.518, 6.581, 5.748], [1.514, 6.51, 13.862], [7.717, 8.217, 6.423], [4.291, 5.778, 9.702], [3.365, 7.484, 7.952], [2.111, 4.739, 6.472], [4.547, 6.754, 13.989], [8.258, 4.146, 8.934], [6.875, 0.624, 7.483], [3.033, 4.495, 7.768], [9.944, 7.774, 8.037], [4.333, 10.466, 11.569], [6.957, 0.056, 18.393], [5.924, 9.937, 6.935], [8.842, 2.826, 8.182], [6.897, 10.219, 10.802], [4.935, 7.755, 5.872], [0.576, 4.932, 6.971], [10.242, 9.147, 5.842], [9.371, 9.409, 10.581], [5.808, 0.595, 11.636], [5.726, 2.68, 9.562], [5.98, 1.523, 8.475], [3.085, 6.805, 13.349], [3.338, 9.629, 10.577], [0.283, 3.029, 11.828], [7.269, 7.076, 15.407], [1.67, 0.915, 8.699], [10.326, 1.927, 6.212], [8.086, 10.448, 8.328], [2.157, 4.443, 10.51], [1.968, 8.927, 11.018], [5.97, 3.401, 15.487], [1.01, 0.394, 13.794], [1.444, 4.674, 24.627], [0.37, 2.364, 14.091], [8.45, 6.119, 23.097], [8.456, 0.682, 20.99], [10.017, 0.947, 18.571], [3.446, 7.032, 19.811], [6.837, 5.056, 17.344], [4.192, 6.438, 18.055], [6.693, 2.284, 22.621], [10.075, 1.665, 20.484], [1.438, 2.231, 24.564], [5.424, 8.22, 13.978], [3.193, 3.526, 24.203], [10.169, 3.541, 19.954], [6.694, 3.533, 24.207], [2.921, 4.226, 19.195], [4.948, 9.925, 24.623], [1.066, 4.764, 19.263], [10.191, 7.526, 22.606], [0.213, 7.644, 20.476], [7.109, 4.12, 19.956], [1.409, 6.745, 18.677], [5.362, 10.155, 14.952], [3.124, 10.324, 20.518], [6.698, 10.253, 22.81], [8.45, 9.931, 24.621], [4.982, 10.429, 18.014], [3.198, 4.997, 22.811], [3.117, 0.65, 18.682], [5.881, 6.935, 17.005], [10.194, 10.252, 22.8], [1.982, 8.631, 20.434], [3.192, 2.276, 22.616], [1.399, 5.969, 20.953], [4.948, 0.868, 23.101], [10.198, 8.78, 24.189], [1.445, 0.865, 23.089], [10.186, 2.28, 22.61], [5.347, 8.921, 16.686], [4.733, 6.048, 20.908], [9.26, 9.44, 16.151], [8.446, 2.238, 24.573], [4.948, 6.116, 23.1], [2.145, 1.84, 15.473], [3.199, 8.779, 24.194], [6.708, 7.532, 22.615], [3.201, 7.525, 22.611], [3.2, 10.249, 22.803], [4.942, 4.677, 24.631], [9.65, 5.361, 17.95], [1.069, 3.511, 17.437], [1.447, 7.483, 24.559], [4.839, 0.803, 20.925], [8.538, 0.478, 17.112], [9.667, 3.668, 16.743], [8.457, 7.488, 24.572], [6.697, 5.004, 22.818], [6.956, 7.276, 18.686], [8.445, 0.872, 23.095], [1.447, 6.111, 23.093], [8.0, 5.594, 19.212], [4.94, 2.234, 24.577], [8.772, 6.549, 20.806], [4.953, 7.484, 24.57], [8.447, 4.682, 24.628], [10.196, 4.998, 22.807], [9.659, 8.545, 19.128], [6.703, 8.781, 24.199], [10.193, 3.528, 24.199], [1.448, 9.925, 24.614], [0.579, 7.812, 14.044], [4.46, 8.907, 19.55], [4.677, 0.864, 16.348], [5.856, 6.03, 13.268], [9.643, 3.912, 14.834], [7.978, 7.816, 12.905], [1.568, 5.793, 15.318], [9.154, 1.56, 13.423], [9.431, 9.587, 13.557], [1.362, 1.216, 17.47], [0.287, 7.63, 10.094], [0.268, 7.748, 16.775], [3.321, 4.268, 16.526], [4.972, 3.464, 20.465], [7.355, 2.247, 14.28], [5.232, 3.029, 18.01], [7.261, 0.534, 15.465], [7.286, 9.02, 20.396], [1.404, 0.896, 20.923], [10.069, 1.688, 16.088]]}, "structure_after_r2SCAN": {"cell_angstrom": [10.5, 10.5, 30.0], "elements": "Si O Si O O O O O O Si O O O O Si Si O Si O Si O O O O Si O Si Si O O Si O O Si Si Si O O O Si O Si O O O Si Si Si Si O O O O O O O O O O O Si Si O O Si O O Si O O O O O O O Hf Hf O O Hf O O O Hf O O Hf O Hf O O Hf O Hf O O Hf Hf O O Hf O O Hf O O O O Hf Hf Hf O O O O O Hf O Hf O O O O O O O O Hf Hf O O O Hf Hf Hf O O O O O O Hf Hf O O O O O O O O O Ac Lu Ac Ac Ac Ac Lu O O Ac O O", "tags": "00010100001101010001111001111001111101100101001000011001000111011110001111212111112121212121211111221211212122221112212222211211122122121222122211111111111111111111", "positions_angstrom": [[9.522, 5.212, 6.591], [1.116, 10.161, 7.801], [8.882, 2.516, 6.584], [8.768, 1.5, 10.61], [2.77, 6.05, 5.758], [6.512, 0.522, 13.047], [8.828, 3.955, 5.807], [6.67, 3.954, 9.157], [2.35, 8.626, 5.876], [1.227, 9.735, 6.212], [5.589, 5.821, 15.107], [8.883, 2.207, 16.85], [7.623, 1.512, 6.317], [4.32, 8.418, 10.091], [9.323, 7.994, 6.531], [3.422, 4.472, 9.316], [2.025, 3.406, 5.496], [4.542, 7.228, 9.042], [2.175, 1.933, 7.547], [1.788, 4.019, 11.856], [9.265, 4.044, 10.21], [0.594, 1.772, 9.566], [2.653, 3.04, 12.785], [5.944, 7.46, 8.223], [6.15, 8.318, 6.843], [1.623, 5.477, 12.548], [7.874, 6.766, 13.335], [8.359, 10.483, 9.981], [2.855, 0.289, 9.585], [8.635, 5.38, 7.958], [1.447, 2.0, 6.089], [4.362, 9.513, 14.136], [6.004, 2.063, 11.058], [3.073, -0.239, 14.694], [7.491, 3.097, 16.719], [10.01, 2.556, 10.488], [1.71, 0.561, 5.369], [4.232, 3.13, 9.579], [2.574, 9.502, 16.07], [3.375, 7.465, 6.327], [9.518, 6.581, 5.748], [2.483, 6.241, 13.748], [7.717, 8.217, 6.423], [4.344, 5.762, 9.675], [3.365, 7.484, 7.952], [2.111, 4.739, 6.472], [5.523, 6.39, 13.605], [8.258, 4.146, 8.934], [6.875, 0.624, 7.483], [3.033, 4.495, 7.768], [9.944, 7.774, 8.037], [4.358, 10.447, 11.554], [7.97, -0.378, 18.098], [5.924, 9.937, 6.935], [8.842, 2.826, 8.182], [6.889, 10.152, 10.619], [4.935, 7.755, 5.872], [0.576, 4.932, 6.971], [10.242, 9.147, 5.842], [9.468, 9.484, 10.53], [5.865, 0.5, 11.549], [5.754, 2.663, 9.58], [5.98, 1.523, 8.475], [4.009, 6.459, 13.071], [3.291, 9.586, 10.632], [0.388, 3.115, 11.769], [8.315, 6.656, 14.882], [1.67, 0.915, 8.699], [10.326, 1.927, 6.212], [8.086, 10.448, 8.328], [2.128, 4.417, 10.293], [1.938, 8.848, 11.095], [6.989, 2.999, 15.179], [1.896, -0.046, 13.576], [2.574, 4.168, 24.346], [1.244, 1.928, 13.873], [9.579, 5.614, 22.816], [9.566, 0.188, 20.731], [11.032, 0.545, 18.26], [4.512, 6.374, 19.469], [8.022, 4.632, 16.952], [5.368, 5.99, 17.672], [7.822, 1.778, 22.34], [11.195, 1.129, 20.21], [2.568, 1.725, 24.283], [6.459, 7.829, 13.53], [4.323, 3.021, 23.922], [11.347, 3.011, 19.774], [7.824, 3.028, 23.926], [4.046, 4.125, 18.934], [6.077, 9.419, 24.343], [2.085, 4.331, 19.016], [11.321, 7.02, 22.325], [1.311, 7.188, 20.219], [8.202, 3.639, 19.59], [2.387, 6.319, 18.447], [6.244, 9.695, 14.707], [4.236, 9.753, 20.256], [7.827, 9.748, 22.529], [9.58, 9.426, 24.34], [6.011, 9.883, 17.756], [4.327, 4.492, 22.531], [4.176, 0.162, 18.451], [7.02, 6.495, 16.605], [11.324, 9.747, 22.519], [3.116, 8.073, 20.201], [4.322, 1.771, 22.335], [2.494, 5.471, 20.706], [6.077, 0.362, 22.82], [11.327, 8.274, 23.909], [2.575, 0.359, 22.808], [11.316, 1.774, 22.329], [6.397, 8.438, 16.367], [5.874, 5.55, 20.606], [10.161, 9.009, 15.931], [9.575, 1.732, 24.292], [6.077, 5.61, 22.819], [3.144, 1.37, 15.172], [4.328, 8.273, 23.913], [7.837, 7.026, 22.334], [4.331, 7.019, 22.33], [4.329, 9.744, 22.522], [6.071, 4.171, 24.351], [10.736, 4.857, 17.787], [2.164, 3.038, 17.263], [2.577, 6.978, 24.278], [5.98, 0.22, 20.641], [9.508, 0.089, 16.825], [10.724, 3.179, 16.561], [9.587, 6.982, 24.291], [7.826, 4.498, 22.537], [8.088, 6.858, 18.29], [9.575, 0.366, 22.814], [2.576, 5.605, 22.812], [9.047, 5.171, 18.919], [6.07, 1.728, 24.296], [9.864, 6.044, 20.522], [6.082, 6.978, 24.289], [9.576, 4.176, 24.347], [11.326, 4.492, 22.526], [10.713, 8.184, 18.99], [7.832, 8.276, 23.919], [11.322, 3.022, 23.918], [2.578, 9.419, 24.333], [1.6, 7.556, 14.046], [5.522, 8.378, 19.211], [5.656, 0.386, 16.128], [6.766, 5.631, 12.789], [10.867, 3.597, 14.728], [9.011, 7.24, 12.328], [2.664, 5.48, 15.166], [10.017, 1.165, 13.242], [10.318, 9.199, 13.45], [2.449, 0.791, 17.236], [0.122, 7.477, 10.166], [1.232, 7.333, 16.569], [4.395, 3.946, 16.279], [6.076, 2.979, 20.183], [8.077, 1.768, 13.835], [6.26, 2.737, 17.688], [8.207, 0.045, 15.02], [8.333, 8.567, 20.129], [2.511, 0.348, 20.647], [11.08, 1.257, 15.832]]}, "run_times": ["melt and quench of 2 cells with the learned potential PET-MAD, 64 runs (164 atoms): 3,224 to 7,169 s each on 4 vCPUs (AMD EPYC, Intel Xeon).", "r²SCAN relaxation, 128 runs (164 atoms): 343 to 2,541 s each on 16 vCPUs (AMD EPYC, Intel Xeon).", "HSE06 single point, 4 runs (164 atoms): 760 to 2,092 s each on 16 vCPUs (AMD EPYC, Intel Xeon)."]}